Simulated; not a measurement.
{"formula": "La5Ge2C2", "space_group": "Pbam", "property": "electric field gradients and quadrupole couplings", "method": {"name": "r²SCAN", "program": "dft", "known_error": "In our tests on 74 crystals, none a known magnet or with a U, 83 quadrupole couplings lay typically 10% from the measured ones, but small ones can be far off, and in four salts with nearly degenerate d orbitals Fe's Mössbauer splittings were mostly 1.6 to 3 times too large."}, "notes": ["The gradients are for atoms at rest. Vzz is the tensor's principal value of largest size. A coupling is the size of eQVzz/h, for the isotope's tabulated quadrupole moment Q (Stone, IAEA, INDC(NDS)-0833, 2021). A site's number counts its element's sites in the structure's order.", "The gradients are those of the magnetic state, whose order, uneven filling of the orbitals or slight distortion can give a site a gradient or an asymmetry that the structure's symmetry forbids. Where it makes a site's atoms differ, the largest is given. An NQR line leaves out the hyperfine field of that order, which would split it.", "The remaining notes are on the crystal's structure and ground state.", "r²SCAN can give a metal moments that are too large, or that the real one lacks, and can choose the wrong order."], "caution": "Some of these results are doubtful; see the notes after them.", "structure": {"cell": {"a": 8.242, "b": 12.995, "c": 4.321}, "sites": [["La", "2a", 0, 0, 0], ["La", "4g", 0.1768, 0.289, 0], ["La", "4h", 0.1648, 0.5623, 0.5], ["Ge", "4h", 0.0417, 0.8281, 0.5], ["C", "4g", 0.0422, 0.4542, 0]], "relaxed_in": "r²SCAN", "starting_structure": "a measured one from the Crystallography Open Database"}, "values": {"sites": {"La1": {"Vzz_1e21_V_per_m2": 35.9, "asymmetry": 0.28, "Vzz_axis": "at 90° to its shortest bond (to Ge)", "isotope": "139La", "quadrupole_coupling_size_MHz": 179, "highest_NQR_line_MHz": 38.0}, "La2": {"Vzz_1e21_V_per_m2": -4.1, "asymmetry": 0.1, "Vzz_axis": "at 79° to its shortest bond (to C)", "isotope": "139La", "quadrupole_coupling_size_MHz": 20.4, "highest_NQR_line_MHz": 4.37}, "La3": {"Vzz_1e21_V_per_m2": 6.08, "asymmetry": 0.61, "Vzz_axis": "at 52° to its shortest bond (to C)", "isotope": "139La", "quadrupole_coupling_size_MHz": 30.3, "highest_NQR_line_MHz": 6.23}, "Ge": {"Vzz_1e21_V_per_m2": -5.46, "asymmetry": 0.53, "isotope": "73Ge", "quadrupole_coupling_size_MHz": 25.9, "highest_NQR_line_MHz": 4.21}, "C": {"Vzz_1e21_V_per_m2": -3.31, "asymmetry": 0.3}}}, "ground_state": {"method": "r²SCAN", "program": "dft", "energy_above_hull_meV_per_atom": 0, "magnetic_order": "antiferromagnetic"}, "notes_on_the_results": {"notes": ["At Ge and C, a coarser mesh of k-points may change the gradient by up to a quarter, or by 0.04 × 10²¹ V/m² where it is small.", "The remaining notes are on the crystal's structure and ground state.", "Its volume ends 6% smaller and its cell's a ends 7% shorter than in the measured structure from which it began, which is beyond the usual error."]}, "run_times": {"this_property": ["r²SCAN single point with electric field gradients, 2 runs (18 atoms, spin-polarised): 83 s (210 k-points) and 2.7 min (432 k-points) on 16 vCPUs (AMD EPYC)."]}}